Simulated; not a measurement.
{"formula": "SrPtGaAl2", "space_group": "I4mm", "property": "relaxed structure and formation energy", "method": {"name": "r²SCAN", "program": "dft", "known_error": "On alloys and other crystals with few anions or none in our tests, it missed measured formation enthalpies by 0.05 eV per atom and volumes by 1.5% on average. Its competing phases and elements may have used any of our builds. Put on one zero, their energies agreed within 0.13 meV per atom in nine of ten, but about one magnetic run in fifty ended in another state."}, "notes": ["A learned potential took the relaxation's first steps, and DFT finished it. No distortion of lower symmetry was looked for, except any that an order of spins or orbitals brings, so the crystal may be unstable against one.", "The values with spin–orbit coupling rest on a further run, with no atom moved. All the others leave it out.", "The hull is built from a list of measured and predicted phases of these elements, in the same method. Most of those were relaxed by a learned potential and then loosely by DFT, which in a few left the potential's cell as it was.", "In our tests the cohesive energies of 22 transition metals missed by 0.4 eV per atom on average, and a compound carries its elements' errors in proportion.", "The states at the Fermi level are averaged over about 0.1 eV.", "The formation energy is relative to fcc Sr (ferromagnetic in r²SCAN, unlike the real metal; the moments lower that metal by about 8 meV per Sr atom), fcc Pt, α-Ga and fcc Al.", "Our list of phases has no other structure of this formula, so none was compared."], "values": {"formation_energy_eV_per_atom": -0.809, "energy_above_hull_meV_per_atom": 36, "cohesive_energy_eV_per_atom": 4.31, "band_gap_eV": 0.0, "states_at_fermi_level_per_eV_per_atom": 0.36, "unenhanced_sommerfeld_coefficient_mJ_per_K2_per_mol_of_atoms": 0.85, "density_g_per_cm3": 6.64, "volume_Å3_per_atom": 20.32, "magnetic_order": "none", "formation_energy_with_spin_orbit_eV_per_atom": -0.8, "band_gap_with_spin_orbit_eV": 0.0, "states_at_fermi_level_with_spin_orbit_per_eV_per_atom": 0.36, "dimensions_of_bonding": 3, "is_polar": true, "nearest_neighbours_Å": {"Pt–Al": 2.51, "Pt–Ga": 2.58, "Sr–Ga": 3.24}, "neighbours": {"Sr": "4 Ga at 3.24 Å, 4 Pt at 3.37 Å and 8 Al (4 at 3.48 and 4 at 3.49 Å)", "Pt": "4 Al at 2.51 Å, 1 Ga at 2.58 Å and 4 Sr at 3.37 Å", "Ga": "1 Pt at 2.58 Å, 4 Al at 2.69 Å and 4 Sr at 3.24 Å", "Al": "2 Pt at 2.51 Å, 2 Ga at 2.69 Å, 4 Al at 3.04 Å and 4 Sr (2 at 3.48 and 2 at 3.49 Å) [distorted cuboctahedron]"}, "lowest_mixture_of_other_formulas": [{"formula": "SrPt3Al5", "space_group": "Pnma", "share_of_atoms": 0.36, "formation_energy_eV_per_atom": -1.017, "structure_is_by_analogy": true}, {"formula": "SrGa2", "space_group": "P6/mmm", "share_of_atoms": 0.3, "formation_energy_eV_per_atom": -0.602, "structure_is_from": "the Materials Project"}, {"formula": "Sr2Pt3Al8", "space_group": "P4_2/nmc", "share_of_atoms": 0.26, "formation_energy_eV_per_atom": -0.875, "structure_is_from": "OQMD"}, {"formula": "SrPtAl2", "space_group": "Cmcm", "share_of_atoms": 0.08, "formation_energy_eV_per_atom": -0.888, "structure_is_by_analogy": true}], "energy_above_that_mixture_meV_per_atom": 36}, "structure": {"cell": {"a": 4.303, "c": 10.971}, "sites": [["Sr", "2a", 0, 0, 0], ["Pt", "2a", 0, 0, 0.3679], ["Ga", "2a", 0, 0, 0.6026], ["Al", "4b", 0, 0.5, 0.2499]], "relaxed_in": "r²SCAN", "before_relaxation": {"source": "a calculated one from the Open Quantum Materials Database", "space_group": "I4mm", "cell": {"a": 4.311, "c": 11.094}, "sites": [["Sr", "2a", 0, 0, 0], ["Pt", "2a", 0, 0, 0.3701], ["Ga", "2a", 0, 0, 0.6034], ["Al", "4b", 0, 0.5, 0.2513]]}}, "notes_on_the_results": {"notes": ["No moments survive from a start with parallel spins."]}, "run_times": {"relaxation_and_ground_state": ["The learned potential PET-MAD, first guess at the structure, which DFT may not use (5 atoms): 11 s on 4 vCPUs (AMD EPYC).", "r²SCAN single point, 4 runs (5 atoms): from 7 s (400 k-points, light settings) to 14 s (864 k-points) on 4 vCPUs (AMD EPYC), summing to 40 s.", "r²SCAN relaxation, 2 runs (5 atoms, 5 steps): 15 s (400 k-points) and 23 s (864 k-points) on 4 vCPUs (AMD EPYC).", "r²SCAN single point with band energies (5 atoms, 512 k-points, bands at 199 k-points): 20 s on 4 vCPUs (AMD EPYC).", "r²SCAN single point with density of states (5 atoms, 243 k-points, 1,944-point k-mesh for the density of states): 13 s on 4 vCPUs (AMD EPYC).", "r²SCAN+SOC single point with density of states (5 atoms, 243 k-points, 1,944-point k-mesh for the density of states): 18 s on 16 vCPUs (AMD EPYC).", "Together these used 13 vCPU-minutes."]}}